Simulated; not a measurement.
{"subject": "Diffusion of one Mo adatom on Co(0001) under 1.5% of biaxial compression", "series": ["Adatoms on Co(0001) under 1.5% of biaxial compression, in which the adatom changes", "Mo adatoms on Co(0001), under strain, in which the biaxial strain changes"], "substrate": "The cell has Co₆₄ and one adatom, in 9.91 × 9.91 Å at 60°, and is 22.0 Å high. It was cut from the hcp crystal (a = 2.516 Å in RPBE, and r²SCAN+rVV10's c/a of 1.626), with close-packed rows along x, and its lowest 32 atoms are held. In RPBE the slab's moments of over 0.3 μB are all parallel. The clean slab was relaxed in each semilocal method, also from one random shake, which found nothing lower by over 0.02 eV. No other reconstruction was tried, whatever the real face does.", "method": {"RPBE": "Plane-wave PAW in the DFT code, with a cutoff of 420 eV (the middle of a smooth one), 3 × 3 k-points centred on Γ, Gaussian smearing of 0.15 eV extrapolated to zero, and a dipole correction. Spin is collinear, with a free moment. Each site and saddle is converged to 0.03 eV/Å on DFT's own forces, and each saddle's DFT curvature along its path is negative or nearly zero, unless a doubt says otherwise. Forces had an SCF tolerance of 1e-6 eV an atom, which is looser than the default. Each energy had the default, and the program's search for lower electronic states. In a magnetic slab that search keeps the order of the slab's moments.", "r²SCAN+rVV10": "Converged in the same way at its own lattice constant (-2.1%), with a cutoff of 510 eV. Its points began at RPBE's, and it had no search of its own for other sites or paths.", "search": "The learned potential PET-OMat-S v1.0.0, corrected to this case's 15 RPBE points, proposed the structures. From 6 unlike places it found 2 sites and traced 2 paths between sites, and 4 exchanges with one surface atom, of which DFT followed the lowest if it came within about 0.6 eV of the hops. Every energy here is DFT's, but which sites a saddle joins, and the stability of each point in other directions, rest on that corrected potential. An exchange that DFT didn't follow can still end far below the adatom's lowest site.", "left_out": "The energies have no zero-point or thermal part, and no spin–orbit coupling. The cell is neutral, and the surface has no defects but those named."}, "known_errors": ["No measurement on a strained, capped, alloyed or partly covered metal was compared. Against 87 measured barriers on flat faces, mostly of metals, r²SCAN+rVV10's median error is 26% (0.08 eV), more often too high than too low, which misses our mark of 20%. Between cases that share an adatom or a substrate and differ by over 0.1 eV, it has the right order in 169 of 186 pairs, with a mean error of 47% of the mean difference. The measurements have errors too, and those of different laboratories sometimes differ severalfold. On the 67 that all three have, the median errors are 25% in r²SCAN+rVV10, 26% in PBEsol and 19% in RPBE.", "Against 26 measured adsorption energies of metal atoms, nearly all on metals, r²SCAN+rVV10's median error is 26% (0.53 eV; always guessing the measured median gives 15%), and it binds too strongly in 21. That misses our mark of 10%.", "A harder search from other starts, begun on another potential, was made for 24 random cases of this sort. It changed none of 31 barriers by over 0.03 eV, and 2 more had a value in only one of the searches. Rearranged structures are only met by chance, and it met one over 0.1 eV below the usual search's lowest in 1 of those cases. In one its lowest site was 1.6 eV (20%) higher.", "In 15 random cases on flat metals, two more layers with a finer k-mesh and more vacuum changed barriers by a mean of 0.01 eV (2% of their mean size) and at most 0.03 eV, and adsorption energies by a mean of 0.04 eV (1% or less of their mean size) and at most 0.14 eV. In 1 case the larger cell gave no barrier. In one more the two cells' lowest sites were unlike structures, 2.8 eV apart.", "In 11 random cases on flat metals, a wider cell changed barriers by a mean of 0.01 eV (3% of their mean size) and at most 0.07 eV, and adsorption energies by a mean of 0.04 eV (1% of their mean size) and at most 0.11 eV. In one more the two cells' lowest sites were unlike structures, 1.1 eV apart."], "meanings": "An adsorption energy is from the clean slab and the free atom, and is negative where the atom binds. A barrier for hopping is the highest saddle on the lowest route that was found from the adatom's lowest site to a copy of it, less that site's energy. A structure counts as rearranged, and not as a site, if an atom of the slab has left its place, or if the adatom lies over 2 Å below where it would touch the slab from above (by covalent radii).", "energies_eV": {"barrier for hopping, in the easiest direction": {"RPBE": 0.294, "r²SCAN+rVV10": 0.203}, "adsorption energy": {"RPBE": -3.369, "r²SCAN+rVV10": -3.406}}, "rates_per_second": {"about": "At 25, 100, 250 and 400 °C, for crossing one copy of that saddle from the site that its barrier counts from, by transition-state theory with no tunnelling or recrossing. Every method takes RPBE's prefactors, which treat the adatom alone, on a held slab, as a quantum harmonic oscillator. The prefactors haven't been checked against measurements, and an error of 0.1 eV in a barrier changes a rate 49-fold at 25 °C and 5.6-fold at 400 °C.", "hopping, in the easiest direction": {"prefactor": "3.2e12, 3.1e12, 3.1e12, 3.1e12 (from vibrations of 3.1, 3.1 and 6.4 THz at the site, and 3.3 and 6.0 THz across the saddle)", "RPBE": "3.4e7, 3.4e8, 4.6e9, 2.0e10", "r²SCAN+rVV10": "1.2e9, 5.7e9, 3.5e10, 9.4e10"}}, "routes_in_RPBE": {"barrier for hopping, in the easiest direction": "Routes of this height span the whole plane. On the corrected potential one of them has 2 moves, of 1.4 and 1.4 Å, and advances by (2.5, 0.0) Å."}, "sites_and_saddles_in_RPBE": {"lowest site": {"place": "an hcp hollow (above an atom of the second layer)", "nearest_neighbours_A": "3 Co at 2.22", "height_over_the_clean_slab's_outermost_atom_A": 1.67, "most_displaced_atom_of_the_slab": "Co, by 0.09 Å", "adatom's_Bader_charge_e": 0.38, "adatom's_Hirshfeld_moment_muB_along_the_top_layer's": -0.92, "change_in_the_work_function_eV": -0.86, "atoms_around_the_adatom_A": "Mo 0.00 0.00 0.00; Co 0.00 1.51 -1.63; Co 1.31 -0.76 -1.63; Co -1.31 -0.76 -1.63; Co 2.47 1.42 -1.63; Co -2.47 1.42 -1.63; Co 0.00 -2.85 -1.63; Co 0.00 0.00 -3.66; Co -1.24 3.58 -1.67; Co 1.24 3.58 -1.67; Co 3.72 -0.72 -1.67; Co 2.48 -2.86 -1.67; Co -3.72 -0.72 -1.67; Co -2.48 -2.86 -1.67"}, "saddle of the hop": {"energy_over_the_lowest_site_eV": 0.294, "place": "0.3 Å from a bridge", "nearest_neighbours_A": "2 Co at 2.19, 1 Co at 2.43", "height_over_the_clean_slab's_outermost_atom_A": 1.7, "most_displaced_atom_of_the_slab": "Co, by 0.13 Å", "adatom's_Bader_charge_e": 0.36, "adatom's_Hirshfeld_moment_muB_along_the_top_layer's": -1.09, "change_in_the_work_function_eV": -0.86, "adatom's_rough_share_of_the_motion_along_the_path": 0.85, "atoms_around_the_adatom_A": "Mo 0.00 0.00 0.00; Co -0.91 1.03 -1.71; Co 0.43 -1.31 -1.71; Co 1.60 0.92 -1.57; Co -2.07 -1.20 -1.63; Co 0.38 3.09 -1.67; Co 2.86 -1.22 -1.67; Co -0.87 -0.50 -3.69; Co -3.35 0.93 -1.70; Co -0.86 -3.37 -1.70; Co 1.61 -0.50 -3.69; Co 0.37 1.65 -3.69; Co -2.11 3.09 -1.71; Co 1.62 -3.37 -1.71"}, "other site 1": {"energy_over_the_lowest_site_eV": 0.254, "place": "an fcc hollow (above no atom of the second layer)", "nearest_neighbours_A": "3 Co at 2.24", "height_over_the_clean_slab's_outermost_atom_A": 1.73, "most_displaced_atom_of_the_slab": "Co, by 0.09 Å", "adatom's_Bader_charge_e": 0.37, "adatom's_Hirshfeld_moment_muB_along_the_top_layer's": -1.05, "change_in_the_work_function_eV": -0.88, "atoms_around_the_adatom_A": "Mo 0.00 0.00 0.00; Co -1.29 0.75 -1.66; Co 0.00 -1.50 -1.66; Co 1.30 0.75 -1.66; Co -2.47 -1.43 -1.69; Co 0.00 2.86 -1.69; Co 2.47 -1.43 -1.69; Co 0.00 1.43 -3.71; Co -1.24 -0.72 -3.71; Co 1.24 -0.72 -3.71; Co -3.71 0.71 -1.73; Co -2.47 2.86 -1.73; Co -1.24 -3.57 -1.73; Co 1.24 -3.57 -1.73; Co 2.48 2.86 -1.73; Co 3.72 0.71 -1.73"}}, "clean_surface": {"work_function_eV": {"RPBE": 4.82, "r²SCAN+rVV10": 5.18}, "top_layer's_d_band_centre_from_the_Fermi_level_eV": {"RPBE": {"Co": -1.39}}, "largest_Hirshfeld_moment_of_an_atom_muB": {"RPBE": 1.73, "r²SCAN+rVV10": 1.85}}, "free_atom": {"moment_muB": {"RPBE": 6.0, "r²SCAN+rVV10": 6.0}}, "run_times": ["r²SCAN+rVV10 relaxation of a bulk metal in the DFT code (2 atoms): 14 s on 8 vCPUs (AMD EPYC).", "r²SCAN+rVV10 relaxation of a clean slab (64 atoms): 323 s on 16 vCPUs (AMD EPYC).", "RPBE relaxation of a bulk metal in the DFT code (2 atoms): 13 s on 8 vCPUs (AMD EPYC).", "RPBE relaxation of a clean slab, 2 runs (64 atoms): 67 to 298 s each on 16 vCPUs (Intel Xeon).", "search for sites and paths on the learned potential PET-OMat-S v1.0.0 (65 atoms): 97 s on 8 vCPUs (Intel Xeon).", "RPBE single points that steer the search in the DFT code, 3 runs (65 atoms): 219 to 301 s each on 16 vCPUs (AMD EPYC, Intel Xeon).", "search for sites and paths on the learned potential PET-OMat-S v1.0.0, corrected to the DFT points so far, 2 runs (65 atoms): 128 to 232 s each on 8 vCPUs (AMD EPYC).", "RPBE points that settle a minimum, and its search for lower states, in the DFT code, 2 runs (65 atoms): 338 to 409 s each on 16 vCPUs (AMD EPYC).", "RPBE points that settle a saddle, and its search for lower states, in the DFT code (65 atoms): 410 s on 16 vCPUs (AMD EPYC).", "RPBE single point of a clean slab, with the search for lower states, in the DFT code (64 atoms): 170 s on 16 vCPUs (AMD EPYC).", "RPBE states of a free atom in the DFT code (1 atoms): 9 s on 8 vCPUs (AMD EPYC).", "RPBE single points for the adatom's vibrations in the DFT code, 2 runs (65 atoms): 687 to 856 s each on 16 vCPUs (Intel Xeon).", "r²SCAN+rVV10 single point of a clean slab, with the search for lower states, in the DFT code (64 atoms): 349 s on 16 vCPUs (AMD EPYC).", "r²SCAN+rVV10 states of a free atom in the DFT code (1 atoms): 32 s on 8 vCPUs (AMD EPYC).", "r²SCAN+rVV10 points that settle a minimum, and its search for lower states, in the DFT code, 2 runs (65 atoms): 544 to 2,056 s each on 16 vCPUs (AMD EPYC, Intel Xeon).", "r²SCAN+rVV10 points that settle a saddle, and its search for lower states, in the DFT code (65 atoms): 1,188 s on 16 vCPUs (Intel Xeon)."]}